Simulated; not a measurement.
{"step": "SiH2* → SiH* + H*", "face": "C49-TiSi₂(021)", "about": "Part of a network of reactions for the thermal atomic layer deposition of TiSi2 on itself. The slab was cut from the crystal at rev-vdW-DF2's lattice (a = 3.537, b = 13.585, c = 3.572 Å), and is 8.6 Å thick, with its lowest 56% of atoms held and Si outermost. In rev-vdW-DF2 it had the lowest surface energy, by only 0.1%, of 34 endings of 9 low-index faces that aren't polar, each in its smallest cell, at chemical potentials midway between those of the film's equilibria with its two neighbouring solids. In rev-vdW-DF2's tests of this slab with Cl, CO and an adatom, a finer k-mesh than the energies' moved an energy of adsorption by up to 0.010 eV (0.7%), a wider cell (where the site was the same) by 0.01 eV (0.8%), and more held layers by 0.04 eV (3.3%), where the percentages are of those energies' mean size. By rev-vdW-DF2's static energies this ending would take up more Si even at the film's Si-poor limit, so a lone fragment here binds to a face that would probably be partly covered. The solid TiSi2 of a cycle's reactions is the usual form, against which this one's static energy is -0.015 eV an atom in rev-vdW-DF2. The film is taken to be this form of the crystal, though it may grow in another, or be amorphous.", "method": "Plane-wave PAW DFT in our DFT code. rev-vdW-DF2 made the structures and vibrations, from starts that learned potentials proposed, and r²SCAN+rVV10, optB88-vdW and RPBE are single points on those structures. optB88-vdW is close kin to rev-vdW-DF2, so their agreement shows little, and RPBE has no dispersion, so it binds large fragments too weakly. A star marks what is adsorbed. Each fragment is alone in its cell on a clean face, where a film that grows is crowded and rough. Energies are electronic, with no zero-point energy unless they say so. The slab is Ti30Si60, with its lowest 50 atoms held, in a cell of 1.36 nm² by 25 Å, with a dipole correction. Its k-mesh is 2×2 shifted for structures and 3×3 for energies, which are extrapolated from a Gaussian smearing of 0.2 eV. Each energy had a search for lower electronic states. rev-vdW-DF2's also tested for a magnet, and the other methods have spin only where it found one. Wavenumbers are with the slab held still, so by the reduced mass the stretch of a bond to one of its atoms is too low, by up to about half where that atom is much the lighter. Reactants and products are each at their lowest found, and apart, from runs that aren't among those timed here. Atoms count as bonded within 1.22 times the sum of their covalent radii plus 0.1 Å, and hollows of different stacking aren't told apart.", "search": "The learned potential PET-MAD began 18 scans and 40 guesses with the bonds half made, and refined the lowest, which it also tried at 24 other places. Another learned potential climbed from 32 copies of the lowest tops. DFT tried 3 of the lowest paths, and a lower one may exist. Moves between sites and conformers are taken to be faster than the step. One calculator jumped between all these structures, which is the likely cause of any warning on its trajectory's energy.", "known_errors": ["Against 15 barriers of small molecules on Ru, Rh, Ir and NiAl, derived from measurements (three are those of functionals that match molecular beams, one of them RPBE), the mean absolute error was 0.41 eV (46% of the mean size) in rev-vdW-DF2, 0.50 (55%) in r²SCAN+rVV10, 0.35 (39%) in optB88-vdW and 0.16 (18%) in RPBE. On average rev-vdW-DF2 put the 7 from the gas 0.56 eV (77%) too low, the 5 splittings on the surface 0.29 eV (31%) too low and the 3 recombinations 0.28 eV (22%) too high. In rev-vdW-DF2, 29 differences between them of over 0.2 eV (0.87 on average) were 58% off, and 86% had the right sign. So rev-vdW-DF2 missed our pass mark (0.2 eV and 25%, with differences under 50% off and 85% right in sign). RPBE met it. Trends between faces are barely tested. No measured case had a halogen, a precursor or a large ligand, or was on Mo or a silicide.", "A random 162 steps were searched again on PET-MAD alone, about three times as hard and from another seed. In rev-vdW-DF2 its top was over 0.1 eV lower (about 14% of a typical barrier) in 24, and that much higher in 11. Only 10 of the lower ones were converged saddles that lead to the products, and those were at most 0.5 eV lower.", "As a test of the program alone, VASP made r²SCAN+rVV10 single points on the same structures for 1099 steps of smaller fragments without spin. Its barriers differed from our DFT code's by a mean 0.004 eV (0.6% of their mean size), and by at most 0.03."], "outcome": "The top is a saddle that was converged on DFT's forces, with a negative curvature along its mode. DFT relaxations from its two sides gave the structures before and after it. Those could stop at 0.05 eV/Å, so either may be a shelf and no true minimum.", "top_above_the_reactants_eV": {"rev-vdW-DF2": 0.2, "r²SCAN+rVV10": 0.33, "optB88-vdW": 0.29, "RPBE": 0.17, "range": "0.16 eV, 65% of their mean size (0.13 eV without RPBE)"}, "reaction_energy_eV": {"rev-vdW-DF2": -0.49, "r²SCAN+rVV10": -0.51, "optB88-vdW": -0.42, "RPBE": -0.53, "range": "0.11 eV, 23% of their mean size (0.09 eV without RPBE)", "signs": "agree"}, "rates": {"about": "By transition-state theory, at kT/h over the highest in free energy of the top and the two sides, with no tunnelling, diffusion or count of equivalent paths. Where two fragments meet, a constant is per site, and is to be multiplied by both coverages. The adsorbate's atoms vibrate harmonically on a rigid slab, with imaginary modes and those under 50 cm⁻¹ raised to that, which understates the entropy of what is loosely bound.", "°C": [200, 300, 400], "forward": {"rev-vdW-DF2_zero_point_change_to_the_top_eV": -0.07, "rev-vdW-DF2_prefactor_over_the_top_at_300_°C_per_s": "1.5e+13", "log10_rate_constant_per_s": {"rev-vdW-DF2": [11.7, 12.0, 12.2], "r²SCAN+rVV10": [10.4, 10.9, 11.3], "optB88-vdW": [10.8, 11.3, 11.6], "RPBE": [12.0, 12.3, 12.5], "range": [1.6, 1.4, 1.2], "range_without_RPBE": [1.3, 1.1, 0.9]}}, "backward": {"rev-vdW-DF2_zero_point_change_to_the_top_eV": -0.05, "rev-vdW-DF2_prefactor_over_the_top_at_300_°C_per_s": "9.9e+12", "log10_rate_constant_per_s": {"rev-vdW-DF2": [6.1, 7.4, 8.2], "r²SCAN+rVV10": [4.6, 6.1, 7.2], "optB88-vdW": [5.9, 7.2, 8.1], "RPBE": [6.0, 7.3, 8.2], "range": [1.5, 1.3, 1.0], "range_without_RPBE": [1.5, 1.3, 1.0]}}}, "in_rev-vdW-DF2": {"apart": {"SiH2*": "Si to 2 Si and 2 Ti; H to 1 Ti", "H*": "H to 1 Si", "SiH*": "Si to 4 Si and 2 Ti"}, "along_the_path": {"before": {"eV_against_the_top_on_the_structures_mesh": -0.17, "parting_Si1–H2_Å": 1.66, "bonded": "Si to 4 Si and 2 Ti; H to 1 Ti"}, "top": {"eV_against_the_top_on_the_structures_mesh": 0.0, "parting_Si1–H2_Å": 2.15, "bonded": "Si to 4 Si and 2 Ti; H to 1 Ti"}, "after": {"eV_against_the_top_on_the_structures_mesh": -0.38, "parting_Si1–H2_Å": 3.69, "bonded": "Si to 4 Si and 2 Ti; H to 1 Si"}}, "at_the_top": {"bonds_to_the_slab_Å": {"Si1–Si(s)": [2.52, 2.68, 2.72, 2.91], "Si1–Ti(s)": [2.53, 2.75], "H2–Ti(s)": [1.82]}, "own_bonds_Å": {"Si1–H3": 1.5}, "bader_charge_e": -0.45, "bader_charges_e": {"Si1": 0.55, "H2": -0.38, "H3": -0.61}, "work_function_eV": {"clean": 4.95, "with_it": 4.8}, "d_band_centre_of_the_bonded_atoms_when_clean_eV": 1.01, "largest_move_of_a_slab_atom_Å": 0.19, "wavenumbers_cm-1": "661i 139 183 287 531 584 596 1411 2107", "structure_Å": "Si1 0.00 0.00 0.71; H2 2.10 -0.45 0.64; H3 0.05 0.04 2.21; Si(s) -0.81 -0.62 -2.01; Ti(s) -0.93 1.89 -1.06; Ti(s) 1.69 -0.37 -1.13; Si(s) -2.51 -0.08 -0.32; Si(s) -0.09 -2.29 -0.35; Si(s) 1.52 2.11 0.06"}}, "run_times": ["a search for a fragment's poses with the learned potential PET-MAD (93 atoms): 103 s on 16 vCPUs (AMD EPYC).", "a search for a step's saddles with the learned potential PET-MAD (93 atoms): 723 s on 16 vCPUs (Intel Xeon).", "rev-vdW-DF2 search for a saddle and its ends in our DFT code, with the learned potential PET-MAD choosing the steps, 2 runs (93 atoms): 469 to 1,115 s each on 16 vCPUs (Intel Xeon).", "rev-vdW-DF2 relaxation of a slab in our DFT code (90 atoms): 52 s on 16 vCPUs (Intel Xeon).", "rev-vdW-DF2 single point on a slab in our DFT code, with a search for lower electronic states, 3 runs (90 to 93 atoms): 31 to 363 s each on 16 vCPUs (AMD EPYC, Intel Xeon).", "r²SCAN+rVV10 single point on a slab in our DFT code, with a search for lower electronic states, 2 runs (90 to 93 atoms): 119 to 147 s each on 16 vCPUs (AMD EPYC).", "optB88-vdW single point on a slab in our DFT code, with a search for lower electronic states, 2 runs (90 to 93 atoms): 33 to 144 s each on 16 vCPUs (AMD EPYC, Intel Xeon).", "RPBE single point on a slab in our DFT code, with a search for lower electronic states, 2 runs (90 to 93 atoms): 44 to 102 s each on 16 vCPUs (AMD EPYC, Intel Xeon).", "searches for saddles and their ends with a learned potential, and not DFT (93 atoms): 31 s on one shared H100.", "rev-vdW-DF2 force constants of an adsorbate by finite differences in our DFT code (93 atoms): 260 s on 16 vCPUs (AMD EPYC)."]}